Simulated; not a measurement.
{"formula": "ZrSi", "space_group": "Cmcm", "property": "surface energy and work function", "of": {"face": "(0 1 0)", "termination": "Zr, with Si at 0.67 Å beneath it as cut"}, "method": {"name": "r²SCAN on a slab", "program": "dft", "known_error": "In our r²SCAN tests, work functions were 0.2 eV too low on average and up to 0.7 (37 faces of 16 crystals), and five elements' mean surface energies within 21% of measurement; compounds' are untested."}, "notes": ["The surface stress is rough: in our test on one face of a metal, it went from 0.8 to 1.9 N/m with the mesh and the thickness.", "The cut breaks 28.2 Zr–Zr (3.38 Å) and 14.1 Zr–Si (2.75 Å) bonds per nm², for the two new faces together.", "The slab is bare and stoichiometric. A learned potential (PET-OMat) chose its cut and starting positions, from which r²SCAN relaxed it. A reconstruction may have been missed, and no other thickness was tried."], "values": {"surface_energy_J_per_m2": 2.13, "work_function_eV": 3.14, "tensile_surface_stress_averaged_over_directions_N_per_m": -0.2, "outer_atoms_move_out_from_slab_middle_A": {"Zr": -0.18}}, "structure": {"cell": {"a": 3.768, "b": 9.945, "c": 3.761}, "sites": [["Zr", "4c", 0, 0.1451, 0.25], ["Si", "4c", 0, 0.4221, 0.25]], "relaxed_in": "r²SCAN", "starting_structure": "a measured one from the Crystallography Open Database", "slab": {"atoms": 12, "thickness_A": 14.9, "surface_cell": {"a": 3.77, "b": 3.76, "gamma": 90.0}}}, "ground_state": {"method": "r²SCAN", "program": "dft", "energy_above_hull_meV_per_atom": 0, "magnetic_order": "none"}, "notes_on_the_results": {"notes": ["Another cut of this face gives 1.82 J/m²."]}, "run_times": {"this_property": ["The learned potential PET-OMat, first guess at the structure, which DFT may not use (4 atoms): 8 s on 4 vCPUs (AMD EPYC).", "The learned potential PET-OMat, screening and relaxations of candidate slabs, 3 runs (at most 112 atoms): from 20 s (1 face) to 59 s (13 faces) on 16 vCPUs, summing to 1.7 min.", "r²SCAN relaxation in a fixed cell, 4 runs (cell with vacuum): from 28 s (12 atoms, 100 k-points, 4 steps) to 99 s (24 atoms, 49 k-points, 5 steps) on 16 vCPUs (Intel Xeon), summing to 4.1 min.", "r²SCAN single point, 4 runs (cell with vacuum): from 12 s (12 atoms, 225 k-points) to 24 s (24 atoms, 121 k-points) on 16 vCPUs, summing to 61 s.", "r²SCAN single point, 3 runs (4 atoms): from 19 s (3,150 k-points) to 30 s (3,146 k-points) on 4 vCPUs (AMD EPYC), summing to 68 s.", "Together these used 1.9 vCPU-hours.", "These runs were for 4 cuts of its faces together."]}}